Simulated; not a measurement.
{"formula": "SrCrO4", "space_group": "I4_1/a", "property": "large polarons", "method": {"name": "r²SCAN, by Fröhlich's model and Feynman's solution of it, from the band masses, the Born charges and the vibrations at Γ", "program": "dft", "known_error": "In our tests on six simple semiconductors and halides, the electrons' coupling lay within 20% of the value that follows from measurements in five (listed by Devreese, arXiv:cond-mat/0004497) and was half of it in CuCl (whose measured phonon we took from memory), and holes, edges of d or f bands and compounds of Pb, Bi or Po weren't tested."}, "notes": ["Masses are in electron masses, at the polar phonons' energy from each band edge, and α is the Fröhlich coupling. The model leaves out short-range forces, which can trap a carrier whatever its α.", "Here k is in the reciprocal vectors of the cell that is given.", "The remaining notes are on the crystal's structure and ground state.", "In a chromate or an alkali metal's vanadate, the gap in r²SCAN can be too wide, as four were by 15 to 23% in our tests."], "caution": "Some of these results are doubtful; see the notes after them.", "values": {"electron_frohlich_coupling": 5.68, "electron_polaron_binding_meV": null, "electron_polaron_mass_m_e": null, "hole_frohlich_coupling": 6.58, "hole_polaron_binding_meV": null, "hole_polaron_mass_m_e": null, "mean_longitudinal_polar_phonon_meV": 40}, "structure": {"origin_choice": 2, "cell": {"a": 5.189, "c": 12.325}, "sites": [["Sr", "4a", 0, 0.25, 0.125], ["Cr", "4b", 0, 0.25, 0.625], ["O", "16f", 0.1067, 0.0101, 0.6995]], "relaxed_in": "r²SCAN", "starting_structure": "a calculated one from the Open Quantum Materials Database"}, "ground_state": {"method": "r²SCAN", "program": "dft", "energy_above_hull_meV_per_atom": 14, "magnetic_order": "none"}, "notes_on_the_results": {"notes": ["ε∞ is 3.56 and ε₀ is 10.7, and 1/ε∞ − 1/ε₀, as a mean over directions, is 0.186. The longitudinal polar modes that screen most lie between 15 and 123 meV. One mean stands for them only roughly.", "Electrons, at Γ: the conductivity mass is 2.3, and α uses ⟨√m⟩² = 2.4. Summed over the polar modes, α is 5.68, and with a mean phonon of 40 meV the length √(ħ/2mω) is 6.3 Å. The polaron is bound by 252 meV, and its mass is 17. The polaron's binding and mass count as no value, since so strongly coupled a carrier may well trap itself and hop, which a large polaron's model doesn't describe.", "Holes, at a point near k = (0.21, 0.1, 0.01): the conductivity mass is 3.1, and α uses ⟨√m⟩² = 3.3. Summed over the polar modes, α is 6.58, and with a mean phonon of 40 meV the length √(ħ/2mω) is 5.4 Å. The polaron is bound by 300 meV, and its mass is 47. The polaron's binding and mass count as no value, since so strongly coupled a carrier may well trap itself and hop, which a large polaron's model doesn't describe.", "The remaining notes are on the crystal's structure and ground state.", "The crystal lies 14 meV per atom above another structure of this formula, a measured one (COD 9014695) in space group P2_1/c."]}, "run_times": {"this_property": ["r²SCAN DFPT Γ-point phonons, permittivity and Born charges with their ground state (12 atoms, 128 k-points, further k-points of its own for the field's response): 23 s on 16 vCPUs (AMD EPYC).", "r²SCAN single point with band energies, 2 runs (12 atoms, 75 k-points): 10 s (bands at 1 k-point) and 12 s (bands at 49 k-points) on 4 vCPUs (AMD EPYC).", "r²SCAN single point with band energies (12 atoms, 75 k-points, bands at 393 k-points): 13 s on 16 vCPUs (AMD EPYC).", "Together these used 11 vCPU-minutes."]}}